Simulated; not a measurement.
{"material": "PdBi₂ on ZnO(0001)", "family": "contacts to zinc oxide and gallium oxide", "design": {"semiconductor": "ZnO", "face": "(0001)", "contact": "PdBi2"}, "name": "PdBi₂ on ZnO(0001)", "semiconductor": "ZnO", "semiconductor_face": "(0001)", "contact": "PdBi2", "contact_structure": "relaxed from COD 9012855", "contact_space_group": "C2/m", "spin": "none, so any magnetic order is left out", "terminating_element": null, "segregated_element": null, "method": "Periodic cells of alternating semiconductor and contact, each with two interfaces and its own orientation of the contact, which takes the strain. The learned potential PET-MAD chose each cell's endings and arrangement. Our DFT code then relaxed all but the semiconductor's middle in r²SCAN (PAW, 480 eV). A barrier joins r²SCAN's Fermi level to the bulk's HSE06 band edges through the electrostatic potential in that middle, with spin–orbit coupling in the valence edge. It is the named face's, and the interface energy is the mean of that face's and the opposite one's. The interface energy is against the bulk semiconductor and the strained contact, whose strain energy is the learned potential's, at the chemical potentials given, which are in the middle of any range that is left free, and against the pure element for any added atoms. That with no reservoir has each cell at the potentials that favour it least, of those that the two crystals allow. A relaxation has settled once its forces are under 0.12 eV/Å and the next step promises under 0.03 eV, or once they are under 0.35 eV/Å and two steps have gained under 0.03 eV.", "check_against_measurements": {"summary": "This method failed its comparison with measurements on such contacts. Against published electron barriers of 28 contacts on ZnO and β-Ga₂O₃, it was 0.57 eV off (root mean square), and 0.28 eV too low on average. The difference between two contacts was 0.75 eV off, which is worse than the 0.25 eV of predicting none, as it makes barriers vary with the metal far more than measured ones do. Compounds and interface energies are unchecked. That comparison came before the search was made to favour stoichiometric faces, and a rerun of most of its cases was still worse than predicting none. The calculated gaps of ZnO and β-Ga₂O₃ are only 2.50 and 4.19 eV, against a measured 3.35 (as quoted in Allen's thesis, University of Canterbury, 2008) and 4.88 (as quoted by Mock et al., Physical Review B 96, 245205, 2017), so hole barriers are probably too low. So these values are this method's, and aren't known to be a real contact's.", "properties": {}}, "notes": ["on this polar face the barrier is rough, as the potential's slope in the semiconductor's middle is followed in a straight line to the face", "every interface is clean and at 0 K; the search lets the outer 3 to 4 Å of each crystal mix, which for a reactive metal can take up most or all of the contact, as that may be only 11 Å thick", "the search is short and can miss the lowest arrangement, and the barriers have no image lowering or band bending", "the k-mesh is shifted to leave out the zone's centre, so states at a band's very edge aren't sampled; a negative barrier means that the Fermi level lies in the band, and its size is rough", "VASP supplied the band edges' small steps from the k-mesh to the true extrema, and the spin–orbit shift", "in choosing the cells, any more or less O than a stoichiometric face has was priced at whichever end of the semiconductor's range of chemical potentials favours it least", "the search could add or remove outer atoms, so the element that meets the contact needn't be the one that usually ends this face"], "caution": "Some of these results are doubtful; see the notes after them.", "electron_barrier_eV": -0.52, "hole_barrier_eV": 3.02, "hse06_band_gap_eV": 2.5, "interface_energy_J_per_m2": 1.24, "interface_energy_with_no_reservoir_J_per_m2": 1.26, "values_are": "means over the cells", "cells_without_a_result": 0, "barrier_standard_error_eV": 0.19, "barrier_standard_error_is": "from the 0.27 eV by which such a contact's cells usually scatter", "chemical_potentials_against_the_elements_eV": {"Zn": -1.64, "O": -1.64, "Pd": -0.3, "Bi": -0.15}, "cells": [{"contact_face": "(100)", "contact_strains_percent": [0.4, -1.9], "area_angstrom2": 72.7, "formula": "Bi36O72Pd18Zn72", "electron_barrier_eV": -0.58, "hole_barrier_eV": 3.08, "interface_energy_J_per_m2": 1.12, "rough_electron_barrier_at_the_opposite_face_eV": 0.87, "k_mesh": [6, 2, 1], "largest_force_eV_per_angstrom": 0.089, "relaxation_settled": true, "thickest_mixed_layer_angstrom": 0.0, "contact_atoms": 54, "contact_atoms_over_3.6_angstrom_from_the_semiconductors": 43, "structure_from_the_learned_potential": {"lattice_angstrom": [[0.0, 5.61, 0.0], [-12.955, 0.0, 0.0], [2.205, -2.402, 42.723]], "species": ["Pd", "Pd", "Pd", "Pd", "Pd", "Pd", "Bi", "Bi", "Bi", "Bi", "Bi", "Bi", "O", "O", "O", "O", "O", "O", "O", "O", "Zn", "Zn", "Zn", "Zn", "Zn", "Zn", "Zn", "Zn", "O", "O", "O", "O", "O", "O", "O", "O", "Zn", "Zn", "Zn", "Zn", "Zn", "Zn", "Zn", "Zn", "O", "O", "O", "O", "O", "O", "O", "O", "Zn", "Zn", "Zn", "Zn", "Zn", "Zn", "Zn", "Zn", "O", "O", "O", "O", "O", "O", "O", "O", "Zn", "Zn", "Zn", "Zn", "Zn", "Zn", "Zn", "Zn", "O", "O", "O", "O", "O", "O", "O", "O", "Zn", "Zn", "Zn", "Zn", "Zn", "Zn", "Zn", "Zn", "O", "O", "O", "O", "O", "O", "O", "O", "Zn", "Zn", "Zn", "Zn", "Zn", "Zn", "Zn", "Zn", "O", "O", "O", "O", "O", "O", "O", "O", "Zn", "Zn", "Zn", "Zn", "Zn", "Zn", "Zn", "Zn", "Zn", "Zn", "O", "O", "O", "O", "Zn", "Zn", "O", "O", "O", "O", "Zn", "Zn", "Zn", "Zn", "Zn", "Zn", "Zn", "Zn", "O", "O", "O", "O", "O", "O", "Zn", "Zn", "Zn", "O", "Zn", "O", "Bi", "Bi", "Bi", "Bi", "Bi", "Bi", "Pd", "Pd", "Pd", "Pd", "Pd", "Pd", "Bi", "Bi", "Bi", "Bi", "Bi", "Bi", "Bi", "Bi", "Bi", "Bi", "Bi", "Bi", "Pd", "Pd", "Pd", "Pd", "Pd", "Pd", "Bi", "Bi", "Bi", "Bi", "Bi", "Bi", "Bi", "Bi", "Bi", "Bi", "Bi", "Bi"], "cartesian_positions_angstrom": [[-11.873, 0.443, -15.12], [-7.543, 0.445, -15.116], [-3.232, 0.46, -15.02], [-1.078, 4.175, -14.611], [-5.382, 4.176, -14.613], [-9.708, 4.176, -14.525], [-9.712, 1.411, -13.536], [-1.051, 1.507, -13.542], [-5.414, 1.512, -13.536], [-3.229, 4.268, -12.755], [-11.964, 4.312, -12.679], [-7.454, 4.308, -12.682], [-3.238, 5.528, -10.803], [-6.55, 5.56, -10.789], [-12.882, 5.561, -10.792], [-4.856, 2.786, -10.778], [-1.624, 2.788, -10.777], [-11.368, 2.927, -10.727], [-8.066, 2.924, -10.728], [-9.717, 0.074, -10.666], [-9.717, 1.961, -10.209], [-12.952, 1.863, -10.207], [-6.483, 1.862, -10.205], [-3.24, 1.843, -10.213], [-4.929, 4.63, -10.118], [-1.546, 4.632, -10.116], [-8.189, 4.765, -9.92], [-11.244, 4.768, -9.916], [-3.238, 1.843, -8.199], [0.006, 1.858, -8.192], [-6.482, 1.858, -8.19], [-4.864, 4.67, -8.153], [-1.611, 4.67, -8.152], [-9.716, 1.906, -8.171], [-8.099, 4.698, -8.0], [-11.333, 4.698, -7.998], [-1.626, 2.78, -7.561], [-4.852, 2.78, -7.561], [-8.085, 2.785, -7.513], [-11.348, 2.785, -7.512], [-3.239, 5.601, -7.536], [-9.716, 0.076, -7.447], [-6.444, 0.023, -7.484], [-0.034, 0.025, -7.482], [-9.716, 0.017, -5.484], [-11.344, 2.803, -5.53], [-6.462, 0.006, -5.514], [-8.088, 2.803, -5.53], [-3.239, -0.004, -5.552], [-4.852, 2.8, -5.568], [-0.016, 0.006, -5.513], [-1.626, 2.8, -5.568], [-11.344, 4.676, -4.911], [-0.012, 1.878, -4.904], [-8.089, 4.676, -4.911], [-9.717, 1.892, -4.895], [-4.848, 4.661, -4.912], [-6.467, 1.878, -4.904], [-1.631, 4.66, -4.912], [-3.239, 1.863, -4.918], [-11.336, 4.675, -2.929], [0.0, 1.87, -2.929], [-8.097, 4.675, -2.929], [-9.716, 1.87, -2.929], [-4.858, 4.675, -2.929], [-6.478, 1.87, -2.929], [-1.619, 4.675, -2.929], [-3.239, 1.87, -2.929], [-9.716, 0.0, -2.296], [-11.336, 2.805, -2.296], [-6.478, 0.0, -2.296], [-8.097, 2.805, -2.296], [-3.239, 0.0, -2.296], [-4.858, 2.805, -2.296], [0.0, 0.0, -2.296], [-1.619, 2.805, -2.296], [-9.716, 0.0, -0.316], [-11.336, 2.805, -0.316], [-6.478, 0.0, -0.316], [-8.097, 2.805, -0.316], [-3.239, 0.0, -0.316], [-4.858, 2.805, -0.316], [0.0, 0.0, -0.316], [-1.619, 2.805, -0.316], [-11.336, 4.675, 0.316], [0.0, 1.87, 0.316], [-8.097, 4.675, 0.316], [-9.716, 1.87, 0.316], [-4.858, 4.675, 0.316], [-6.478, 1.87, 0.316], [-1.619, 4.675, 0.316], [-3.239, 1.87, 0.316], [-11.336, 4.675, 2.296], [0.0, 1.87, 2.296], [-8.097, 4.675, 2.296], [-9.716, 1.87, 2.296], [-4.858, 4.675, 2.296], [-6.478, 1.87, 2.296], [-1.619, 4.675, 2.296], [-3.239, 1.87, 2.296], [-9.716, 0.0, 2.929], [-11.336, 2.805, 2.929], [-6.478, 0.0, 2.929], [-8.097, 2.805, 2.929], [-3.239, 0.0, 2.929], [-4.858, 2.805, 2.929], [0.0, 0.0, 2.929], [-1.619, 2.805, 2.929], [-9.717, 0.013, 4.923], [-11.334, 2.807, 4.929], [-6.48, 0.004, 4.921], [-8.1, 2.806, 4.929], [-3.239, -0.0, 4.921], [-4.858, 2.794, 4.928], [0.002, 0.004, 4.921], [-1.62, 2.795, 4.928], [-11.333, 4.68, 5.506], [0.004, 1.869, 5.52], [-8.102, 4.68, 5.505], [-9.717, 1.874, 5.534], [-4.862, 4.671, 5.493], [-6.483, 1.868, 5.52], [-1.617, 4.671, 5.494], [-3.239, 1.862, 5.524], [-8.094, 2.838, 8.092], [-11.341, 2.839, 8.093], [-1.613, 4.664, 7.493], [-4.863, 4.664, 7.492], [-11.331, 4.694, 7.508], [-8.102, 4.693, 7.506], [-4.863, 2.809, 8.076], [-1.615, 2.809, 8.079], [-3.238, 1.848, 7.545], [-6.489, 1.868, 7.536], [-12.944, 1.869, 7.536], [-9.717, 1.885, 7.555], [-3.239, 5.563, 8.088], [-6.471, 5.593, 8.096], [-12.962, 5.595, 8.098], [-9.716, 5.61, 8.115], [-6.486, 1.862, 10.599], [-9.72, 1.91, 10.58], [-12.953, 1.866, 10.609], [-3.242, 1.807, 10.515], [-3.241, 5.51, 10.094], [-6.447, -0.027, 10.095], [-0.035, -0.023, 10.097], [-9.716, 0.024, 10.127], [-1.624, 2.794, 10.113], [-4.859, 2.792, 10.111], [-8.094, 4.728, 10.855], [-4.866, 4.641, 10.85], [-11.344, 4.731, 10.85], [-8.093, 2.878, 10.134], [-1.618, 4.644, 10.85], [-11.345, 2.881, 10.134], [-7.587, 0.974, 13.132], [-11.812, 0.973, 13.126], [-3.218, 1.062, 13.235], [-1.089, 3.964, 13.705], [-5.354, 3.965, 13.707], [-9.692, 3.822, 13.696], [-5.408, 1.236, 14.954], [-1.03, 1.241, 14.956], [-9.698, 1.221, 14.964], [-3.219, 4.88, 15.386], [-11.848, 4.852, 15.352], [-7.548, 4.852, 15.359], [-3.222, 2.266, 16.458], [-7.557, 2.266, 16.493], [-11.841, 2.269, 16.494], [-5.398, 5.117, 17.288], [-9.703, 5.096, 17.259], [-1.046, 5.118, 17.285], [-5.357, 2.11, 19.379], [-9.67, 2.103, 19.382], [-1.033, 2.11, 19.377], [-7.512, 5.012, 20.297], [-11.83, 5.018, 20.302], [-3.193, 5.019, 20.297], [-7.511, 2.346, 21.275], [-11.834, 2.349, 21.271], [-3.196, 2.348, 21.267], [-5.358, 0.487, 21.804], [-9.669, 0.487, 21.806], [-1.036, 0.491, 21.809], [-5.355, 3.433, 22.779], [-9.676, 3.429, 22.778], [-1.042, 3.434, 22.772], [-7.515, 0.724, 23.697], [-11.83, 0.744, 23.691], [-3.203, 0.745, 23.69], [-7.501, 3.401, 25.76], [-11.841, 3.429, 25.772], [-3.165, 3.431, 25.773], [-9.63, 0.695, 26.67], [-1.024, 0.675, 26.606], [-5.371, 0.695, 26.67]]}, "structure_relaxed_in_r2scan": {"lattice_angstrom": [[0.0, 5.61, 0.0], [-12.955, 0.0, 0.0], [2.211, -2.507, 42.551]], "species": ["Pd", "Pd", "Pd", "Pd", "Pd", "Pd", "Bi", "Bi", "Bi", "Bi", "Bi", "Bi", "O", "O", "O", "O", "O", "O", "O", "O", "Zn", "Zn", "Zn", "Zn", "Zn", "Zn", "Zn", "Zn", "O", "O", "O", "O", "O", "O", "O", "O", "Zn", "Zn", "Zn", "Zn", "Zn", "Zn", "Zn", "Zn", "O", "O", "O", "O", "O", "O", "O", "O", "Zn", "Zn", "Zn", "Zn", "Zn", "Zn", "Zn", "Zn", "O", "O", "O", "O", "O", "O", "O", "O", "Zn", "Zn", "Zn", "Zn", "Zn", "Zn", "Zn", "Zn", "O", "O", "O", "O", "O", "O", "O", "O", "Zn", "Zn", "Zn", "Zn", "Zn", "Zn", "Zn", "Zn", "O", "O", "O", "O", "O", "O", "O", "O", "Zn", "Zn", "Zn", "Zn", "Zn", "Zn", "Zn", "Zn", "O", "O", "O", "O", "O", "O", "O", "O", "Zn", "Zn", "Zn", "Zn", "Zn", "Zn", "Zn", "Zn", "Zn", "Zn", "O", "O", "O", "O", "Zn", "Zn", "O", "O", "O", "O", "Zn", "Zn", "Zn", "Zn", "Zn", "Zn", "Zn", "Zn", "O", "O", "O", "O", "O", "O", "Zn", "Zn", "Zn", "O", "Zn", "O", "Bi", "Bi", "Bi", "Bi", "Bi", "Bi", "Pd", "Pd", "Pd", "Pd", "Pd", "Pd", "Bi", "Bi", "Bi", "Bi", "Bi", "Bi", "Bi", "Bi", "Bi", "Bi", "Bi", "Bi", "Pd", "Pd", "Pd", "Pd", "Pd", "Pd", "Bi", "Bi", "Bi", "Bi", "Bi", "Bi", "Bi", "Bi", "Bi", "Bi", "Bi", "Bi"], "cartesian_positions_angstrom": [[-11.874, 0.545, -15.022], [-7.554, 0.54, -15.034], [-3.24, 0.561, -15.066], [-1.086, 4.316, -14.704], [-5.386, 4.327, -14.655], [-9.716, 4.306, -14.49], [-9.708, 1.542, -13.484], [-1.097, 1.662, -13.491], [-5.382, 1.668, -13.484], [-3.222, 4.348, -12.849], [-12.025, 4.342, -12.718], [-7.422, 4.343, -12.706], [-3.238, 5.489, -10.822], [-6.549, 5.533, -10.809], [-12.883, 5.533, -10.814], [-4.867, 2.731, -10.772], [-1.607, 2.734, -10.765], [-11.355, 2.904, -10.686], [-8.072, 2.906, -10.683], [-9.714, 0.066, -10.681], [-9.715, 1.946, -10.173], [-12.923, 1.84, -10.194], [-6.505, 1.839, -10.191], [-3.237, 1.808, -10.229], [-4.925, 4.587, -10.14], [-1.549, 4.589, -10.135], [-8.198, 4.74, -9.922], [-11.233, 4.738, -9.93], [-3.238, 1.822, -8.207], [0.006, 1.838, -8.18], [-6.481, 1.838, -8.179], [-4.864, 4.649, -8.171], [-1.612, 4.65, -8.168], [-9.715, 1.888, -8.142], [-8.098, 4.687, -7.999], [-11.333, 4.687, -8.005], [-1.628, 2.762, -7.571], [-4.847, 2.763, -7.57], [-8.081, 2.775, -7.512], [-11.35, 2.777, -7.514], [-3.238, 5.582, -7.549], [-9.717, 0.057, -7.441], [-6.439, 0.002, -7.485], [-0.035, 0.003, -7.485], [-9.716, 0.005, -5.476], [-11.346, 2.794, -5.526], [-6.458, -0.007, -5.511], [-8.086, 2.793, -5.524], [-3.238, -0.016, -5.558], [-4.849, 2.789, -5.57], [-0.018, -0.006, -5.511], [-1.628, 2.789, -5.571], [-11.345, 4.667, -4.915], [-0.013, 1.868, -4.911], [-8.087, 4.667, -4.915], [-9.716, 1.885, -4.902], [-4.845, 4.649, -4.917], [-6.463, 1.868, -4.911], [-1.632, 4.649, -4.918], [-3.238, 1.851, -4.926], [-11.336, 4.675, -2.929], [0.0, 1.87, -2.929], [-8.097, 4.675, -2.929], [-9.716, 1.87, -2.929], [-4.858, 4.675, -2.929], [-6.478, 1.87, -2.929], [-1.619, 4.675, -2.929], [-3.239, 1.87, -2.929], [-9.716, 0.0, -2.296], [-11.336, 2.805, -2.296], [-6.478, 0.0, -2.296], [-8.097, 2.805, -2.296], [-3.239, 0.0, -2.296], [-4.858, 2.805, -2.296], [0.0, 0.0, -2.296], [-1.619, 2.805, -2.296], [-9.716, 0.0, -0.316], [-11.336, 2.805, -0.316], [-6.478, 0.0, -0.316], [-8.097, 2.805, -0.316], [-3.239, 0.0, -0.316], [-4.858, 2.805, -0.316], [0.0, 0.0, -0.316], [-1.619, 2.805, -0.316], [-11.336, 4.675, 0.316], [0.0, 1.87, 0.316], [-8.097, 4.675, 0.316], [-9.716, 1.87, 0.316], [-4.858, 4.675, 0.316], [-6.478, 1.87, 0.316], [-1.619, 4.675, 0.316], [-3.239, 1.87, 0.316], [-11.336, 4.675, 2.296], [0.0, 1.87, 2.296], [-8.097, 4.675, 2.296], [-9.716, 1.87, 2.296], [-4.858, 4.675, 2.296], [-6.478, 1.87, 2.296], [-1.619, 4.675, 2.296], [-3.239, 1.87, 2.296], [-9.716, 0.0, 2.929], [-11.336, 2.805, 2.929], [-6.478, 0.0, 2.929], [-8.097, 2.805, 2.929], [-3.239, 0.0, 2.929], [-4.858, 2.805, 2.929], [0.0, 0.0, 2.929], [-1.619, 2.805, 2.929], [-9.719, 0.023, 4.922], [-11.336, 2.818, 4.926], [-6.482, 0.015, 4.914], [-8.102, 2.816, 4.925], [-3.24, 0.012, 4.917], [-4.86, 2.804, 4.919], [-0.0, 0.017, 4.915], [-1.62, 2.806, 4.919], [-11.338, 4.692, 5.523], [0.001, 1.88, 5.54], [-8.101, 4.691, 5.52], [-9.719, 1.886, 5.553], [-4.863, 4.68, 5.503], [-6.483, 1.88, 5.537], [-1.617, 4.681, 5.507], [-3.239, 1.878, 5.541], [-8.09, 2.865, 8.129], [-11.353, 2.867, 8.131], [-1.616, 4.687, 7.489], [-4.869, 4.685, 7.484], [-11.345, 4.721, 7.512], [-8.1, 4.718, 7.508], [-4.868, 2.838, 8.125], [-1.616, 2.841, 8.133], [-3.24, 1.89, 7.543], [-6.489, 1.896, 7.536], [-12.953, 1.897, 7.538], [-9.722, 1.912, 7.561], [-3.244, 5.598, 8.096], [-6.466, 5.621, 8.137], [-12.976, 5.626, 8.148], [-9.72, 5.626, 8.139], [-6.492, 1.898, 10.69], [-9.725, 1.931, 10.56], [-12.951, 1.908, 10.713], [-3.244, 1.866, 10.587], [-3.253, 5.575, 10.065], [-6.428, 0.014, 10.112], [-0.068, 0.024, 10.125], [-9.719, 0.045, 10.134], [-1.617, 2.841, 10.149], [-4.872, 2.833, 10.14], [-8.083, 4.758, 10.889], [-4.848, 4.687, 10.887], [-11.362, 4.766, 10.885], [-8.1, 2.91, 10.152], [-1.652, 4.698, 10.892], [-11.345, 2.917, 10.152], [-7.591, 0.817, 13.134], [-11.772, 0.829, 13.14], [-3.176, 0.723, 13.157], [-1.053, 3.809, 13.89], [-5.334, 3.838, 13.871], [-9.672, 3.719, 13.983], [-5.377, 1.01, 14.911], [-1.015, 1.0, 14.939], [-9.675, 1.046, 14.995], [-3.199, 4.755, 15.59], [-11.831, 4.818, 15.57], [-7.509, 4.808, 15.561], [-3.205, 2.098, 16.398], [-7.509, 2.163, 16.442], [-11.833, 2.174, 16.453], [-5.342, 4.996, 17.478], [-9.668, 4.978, 17.434], [-1.054, 4.989, 17.48], [-5.352, 2.126, 19.163], [-9.694, 2.084, 19.121], [-1.036, 2.116, 19.166], [-7.52, 5.025, 20.309], [-11.843, 5.043, 20.323], [-3.18, 5.057, 20.279], [-7.521, 2.32, 21.06], [-11.831, 2.331, 21.069], [-3.2, 2.351, 21.043], [-5.353, 0.543, 21.798], [-9.674, 0.537, 21.827], [-1.044, 0.542, 21.845], [-5.361, 3.436, 22.609], [-9.663, 3.42, 22.619], [-1.052, 3.422, 22.636], [-7.505, 0.793, 23.706], [-11.829, 0.868, 23.707], [-3.217, 0.838, 23.699], [-7.51, 3.497, 25.605], [-11.799, 3.57, 25.585], [-3.201, 3.548, 25.584], [-9.594, 0.674, 26.524], [-1.046, 0.666, 26.421], [-5.394, 0.676, 26.536]]}}, {"contact_face": "(110)", "contact_strains_percent": [2.7, -6.5], "area_angstrom2": 72.7, "formula": "Bi24O72Pd11Zn72", "electron_barrier_eV": -0.46, "hole_barrier_eV": 2.96, "interface_energy_J_per_m2": 1.36, "rough_electron_barrier_at_the_opposite_face_eV": 0.85, "k_mesh": [4, 2, 1], "largest_force_eV_per_angstrom": 0.062, "relaxation_settled": true, "thickest_mixed_layer_angstrom": 0.0, "contact_atoms": 35, "contact_atoms_over_3.6_angstrom_from_the_semiconductors": 24, "structure_from_the_learned_potential": {"lattice_angstrom": [[-6.478, 0.0, 0.0], [3.239, -11.219, 0.0], [0.644, 1.472, 36.427]], "species": ["Bi", "Pd", "Bi", "Pd", "Pd", "Bi", "Pd", "Bi", "Bi", "Bi", "Bi", "O", "O", "O", "O", "O", "O", "O", "O", "Zn", "Zn", "Zn", "Zn", "Zn", "Zn", "Zn", "Zn", "O", "O", "O", "O", "O", "O", "O", "O", "Zn", "Zn", "Zn", "Zn", "Zn", "Zn", "Zn", "Zn", "O", "O", "O", "O", "O", "O", "O", "O", "Zn", "Zn", "Zn", "Zn", "Zn", "Zn", "Zn", "Zn", "O", "O", "O", "O", "O", "O", "O", "O", "Zn", "Zn", "Zn", "Zn", "Zn", "Zn", "Zn", "Zn", "O", "O", "O", "O", "O", "O", "O", "O", "Zn", "Zn", "Zn", "Zn", "Zn", "Zn", "Zn", "Zn", "O", "O", "O", "O", "O", "O", "O", "O", "Zn", "Zn", "Zn", "Zn", "Zn", "Zn", "Zn", "Zn", "O", "O", "O", "O", "O", "O", "O", "O", "Zn", "Zn", "Zn", "Zn", "Zn", "Zn", "Zn", "Zn", "Zn", "O", "O", "O", "O", "O", "O", "Zn", "O", "O", "Zn", "Zn", "Zn", "Zn", "Zn", "Zn", "O", "O", "Zn", "O", "O", "O", "O", "Zn", "Zn", "O", "Zn", "Zn", "Zn", "Zn", "O", "Zn", "Bi", "Bi", "Bi", "Bi", "Bi", "Bi", "Bi", "Pd", "Pd", "Pd", "Bi", "Bi", "Bi", "Bi", "Pd", "Pd", "Bi", "Bi", "Bi", "Bi", "Pd", "Pd", "Bi", "Bi"], "cartesian_positions_angstrom": [[0.643, -9.611, -14.778], [-2.028, -3.041, -15.395], [-4.273, -4.371, -14.648], [0.651, -6.794, -14.647], [-4.192, -1.24, -14.669], [-2.676, -10.34, -13.979], [-1.463, -8.024, -13.081], [-0.98, -5.175, -13.123], [-2.295, -0.847, -12.821], [-5.821, -2.417, -12.758], [-3.952, -7.129, -12.601], [-1.546, -8.395, -10.827], [-3.386, -5.698, -10.779], [1.72, -8.304, -10.786], [-0.125, -5.555, -10.786], [-1.666, -2.777, -10.681], [-6.432, -0.025, -10.689], [-3.124, -0.042, -10.798], [-4.92, -2.786, -10.721], [0.08, -9.339, -10.291], [-3.154, -9.385, -10.196], [-3.258, -3.774, -10.226], [-1.694, -6.568, -10.122], [-4.792, -0.858, -10.104], [-0.103, -3.74, -10.029], [-1.497, -0.953, -9.971], [1.415, -6.461, -9.977], [0.03, -9.345, -8.263], [-3.265, -3.763, -8.204], [-3.212, -9.342, -8.187], [-1.647, -6.54, -8.151], [-4.814, -0.927, -8.134], [-0.015, -3.741, -8.082], [1.564, -6.54, -8.065], [-1.597, -0.929, -8.034], [0.018, -11.173, -7.506], [-1.583, -8.43, -7.558], [-4.85, -2.801, -7.52], [1.639, -8.45, -7.537], [-3.192, -11.197, -7.504], [-3.264, -5.605, -7.507], [-1.674, -2.823, -7.498], [-0.062, -5.604, -7.446], [-1.608, -8.415, -5.572], [-3.247, -5.612, -5.536], [-4.859, -2.802, -5.542], [1.626, -8.421, -5.557], [-0.015, -5.61, -5.494], [-1.634, -2.808, -5.524], [0.005, -11.203, -5.533], [0.014, 0.008, -5.528], [-3.227, -9.343, -4.909], [1.613, -6.556, -4.908], [-0.004, -3.727, -4.902], [0.005, -9.339, -4.902], [-1.638, -6.559, -4.901], [-3.25, -3.744, -4.897], [-4.846, -0.934, -4.905], [-1.612, -0.93, -4.913], [-3.239, -9.35, -2.929], [1.619, -6.545, -2.929], [0.0, -3.74, -2.929], [0.0, -9.35, -2.929], [-1.619, -6.545, -2.929], [-3.239, -3.74, -2.929], [-4.858, -0.935, -2.929], [-1.619, -0.935, -2.929], [-1.619, -8.415, -2.296], [-3.239, -5.61, -2.296], [-4.858, -2.805, -2.296], [1.619, -8.415, -2.296], [0.0, -5.61, -2.296], [-1.619, -2.805, -2.296], [0.0, -11.219, -2.296], [0.0, 0.0, -2.296], [-1.619, -8.415, -0.316], [-3.239, -5.61, -0.316], [-4.858, -2.805, -0.316], [1.619, -8.415, -0.316], [0.0, -5.61, -0.316], [-1.619, -2.805, -0.316], [0.0, -11.219, -0.316], [0.0, 0.0, -0.316], [-3.239, -9.35, 0.316], [1.619, -6.545, 0.316], [0.0, -3.74, 0.316], [0.0, -9.35, 0.316], [-1.619, -6.545, 0.316], [-3.239, -3.74, 0.316], [-4.858, -0.935, 0.316], [-1.619, -0.935, 0.316], [-3.239, -9.35, 2.296], [1.619, -6.545, 2.296], [0.0, -3.74, 2.296], [0.0, -9.35, 2.296], [-1.619, -6.545, 2.296], [-3.239, -3.74, 2.296], [-4.858, -0.935, 2.296], [-1.619, -0.935, 2.296], [-1.619, -8.415, 2.929], [-3.239, -5.61, 2.929], [-4.858, -2.805, 2.929], [1.619, -8.415, 2.929], [0.0, -5.61, 2.929], [-1.619, -2.805, 2.929], [0.0, -11.219, 2.929], [0.0, 0.0, 2.929], [-1.617, -8.417, 4.924], [-3.241, -5.607, 4.925], [-4.858, -2.796, 4.92], [1.617, -8.419, 4.928], [0.0, -5.609, 4.931], [-1.625, -2.798, 4.92], [-0.005, -11.225, 4.916], [0.004, -0.011, 4.928], [-3.237, -9.361, 5.508], [1.622, -6.55, 5.51], [-0.002, -3.726, 5.5], [-0.002, -9.368, 5.513], [-1.624, -6.549, 5.504], [-3.243, -3.732, 5.511], [-4.851, -0.936, 5.544], [-1.628, -0.93, 5.526], [-3.234, -5.584, 8.076], [-0.006, -3.717, 7.501], [-3.231, -9.36, 7.513], [-0.003, -9.385, 7.516], [-1.642, -0.917, 7.526], [-4.836, -0.938, 7.551], [-1.629, -6.552, 7.519], [-3.241, -11.242, 8.089], [-3.246, -3.73, 7.512], [1.628, -6.554, 7.532], [0.002, -11.223, 8.21], [-0.006, -5.587, 8.019], [-1.629, -2.786, 8.103], [-4.864, -2.81, 8.133], [-1.606, -8.434, 8.076], [1.61, -8.45, 8.059], [-1.593, -8.425, 10.092], [-3.238, -11.231, 10.086], [-1.621, -6.559, 10.578], [-1.636, -2.784, 10.081], [0.004, -5.61, 10.038], [-4.882, -2.848, 10.145], [1.604, -8.445, 10.081], [1.615, -6.564, 10.452], [-3.229, -3.697, 10.819], [-0.006, -11.213, 10.258], [-4.878, -0.973, 10.767], [-1.614, -0.953, 10.848], [-3.23, -9.362, 10.611], [-0.0, -9.338, 10.908], [-3.246, -5.577, 10.135], [-0.041, -3.738, 10.758], [-1.294, -4.944, 13.031], [-3.214, -9.251, 13.386], [-0.02, -1.143, 13.192], [0.169, -8.015, 13.467], [-3.26, -2.525, 13.503], [1.397, -4.815, 14.724], [-0.406, -10.761, 15.03], [1.766, -8.999, 15.644], [-0.829, -3.066, 15.135], [-1.828, -8.41, 15.617], [-2.204, -5.642, 16.063], [-0.839, -0.522, 16.404], [-4.679, -2.454, 17.297], [0.109, -7.589, 17.468], [0.161, -4.74, 17.291], [-1.636, -10.809, 17.499], [-1.723, -3.059, 18.559], [-3.214, -8.564, 18.1], [-4.16, -5.427, 19.081], [-2.362, 0.423, 19.156], [-5.71, -3.238, 19.863], [-0.928, -8.717, 19.841], [-1.186, -6.018, 20.652], [-5.609, -0.437, 20.037]]}, "structure_relaxed_in_r2scan": {"lattice_angstrom": [[-6.478, 0.0, 0.0], [3.239, -11.219, 0.0], [0.661, 1.55, 36.579]], "species": ["Bi", "Pd", "Bi", "Pd", "Pd", "Bi", "Pd", "Bi", "Bi", "Bi", "Bi", "O", "O", "O", "O", "O", "O", "O", "O", "Zn", "Zn", "Zn", "Zn", "Zn", "Zn", "Zn", "Zn", "O", "O", "O", "O", "O", "O", "O", "O", "Zn", "Zn", "Zn", "Zn", "Zn", "Zn", "Zn", "Zn", "O", "O", "O", "O", "O", "O", "O", "O", "Zn", "Zn", "Zn", "Zn", "Zn", "Zn", "Zn", "Zn", "O", "O", "O", "O", "O", "O", "O", "O", "Zn", "Zn", "Zn", "Zn", "Zn", "Zn", "Zn", "Zn", "O", "O", "O", "O", "O", "O", "O", "O", "Zn", "Zn", "Zn", "Zn", "Zn", "Zn", "Zn", "Zn", "O", "O", "O", "O", "O", "O", "O", "O", "Zn", "Zn", "Zn", "Zn", "Zn", "Zn", "Zn", "Zn", "O", "O", "O", "O", "O", "O", "O", "O", "Zn", "Zn", "Zn", "Zn", "Zn", "Zn", "Zn", "Zn", "Zn", "O", "O", "O", "O", "O", "O", "Zn", "O", "O", "Zn", "Zn", "Zn", "Zn", "Zn", "Zn", "O", "O", "Zn", "O", "O", "O", "O", "Zn", "Zn", "O", "Zn", "Zn", "Zn", "Zn", "O", "Zn", "Bi", "Bi", "Bi", "Bi", "Bi", "Bi", "Bi", "Pd", "Pd", "Pd", "Bi", "Bi", "Bi", "Bi", "Pd", "Pd", "Bi", "Bi", "Bi", "Bi", "Pd", "Pd", "Bi", "Bi"], "cartesian_positions_angstrom": [[0.807, -9.569, -14.962], [-2.187, -3.217, -15.595], [-4.456, -4.375, -14.633], [0.605, -6.869, -14.742], [-4.342, -1.501, -14.609], [-2.526, -10.366, -13.955], [-1.538, -7.943, -13.072], [-1.188, -4.992, -13.674], [-2.457, -0.584, -12.881], [-6.09, -2.413, -12.65], [-4.008, -7.046, -12.576], [-1.544, -8.391, -10.811], [-3.353, -5.7, -10.732], [1.748, -8.295, -10.786], [-0.032, -5.6, -10.649], [-1.65, -2.793, -10.628], [-6.425, -0.027, -10.668], [-3.133, -0.015, -10.79], [-4.962, -2.779, -10.733], [0.091, -9.292, -10.284], [-3.138, -9.38, -10.197], [-3.275, -3.769, -10.259], [-1.634, -6.535, -10.153], [-4.791, -0.873, -10.091], [-0.112, -3.81, -9.989], [-1.499, -0.962, -9.988], [1.478, -6.474, -9.889], [0.043, -9.341, -8.254], [-3.273, -3.758, -8.207], [-3.204, -9.349, -8.177], [-1.64, -6.543, -8.136], [-4.806, -0.93, -8.12], [-0.018, -3.735, -8.03], [1.594, -6.554, -7.975], [-1.6, -0.923, -8.038], [0.023, -11.168, -7.508], [-1.578, -8.422, -7.57], [-4.848, -2.806, -7.513], [1.654, -8.465, -7.515], [-3.19, -11.204, -7.514], [-3.233, -5.593, -7.501], [-1.683, -2.818, -7.512], [-0.056, -5.612, -7.446], [-1.604, -8.419, -5.568], [-3.238, -5.606, -5.517], [-4.856, -2.8, -5.526], [1.632, -8.43, -5.53], [-0.012, -5.61, -5.476], [-1.637, -2.802, -5.522], [0.007, -11.202, -5.527], [0.017, 0.004, -5.527], [-3.217, -9.347, -4.915], [1.62, -6.553, -4.921], [-0.008, -3.725, -4.915], [0.006, -9.339, -4.906], [-1.631, -6.561, -4.908], [-3.246, -3.74, -4.902], [-4.843, -0.932, -4.913], [-1.61, -0.928, -4.923], [-3.239, -9.35, -2.929], [1.619, -6.545, -2.929], [0.0, -3.74, -2.929], [0.0, -9.35, -2.929], [-1.619, -6.545, -2.929], [-3.239, -3.74, -2.929], [-4.858, -0.935, -2.929], [-1.619, -0.935, -2.929], [-1.619, -8.415, -2.296], [-3.239, -5.61, -2.296], [-4.858, -2.805, -2.296], [1.619, -8.415, -2.296], [0.0, -5.61, -2.296], [-1.619, -2.805, -2.296], [0.0, -11.219, -2.296], [0.0, 0.0, -2.296], [-1.619, -8.415, -0.316], [-3.239, -5.61, -0.316], [-4.858, -2.805, -0.316], [1.619, -8.415, -0.316], [0.0, -5.61, -0.316], [-1.619, -2.805, -0.316], [0.0, -11.219, -0.316], [0.0, 0.0, -0.316], [-3.239, -9.35, 0.316], [1.619, -6.545, 0.316], [0.0, -3.74, 0.316], [0.0, -9.35, 0.316], [-1.619, -6.545, 0.316], [-3.239, -3.74, 0.316], [-4.858, -0.935, 0.316], [-1.619, -0.935, 0.316], [-3.239, -9.35, 2.296], [1.619, -6.545, 2.296], [0.0, -3.74, 2.296], [0.0, -9.35, 2.296], [-1.619, -6.545, 2.296], [-3.239, -3.74, 2.296], [-4.858, -0.935, 2.296], [-1.619, -0.935, 2.296], [-1.619, -8.415, 2.929], [-3.239, -5.61, 2.929], [-4.858, -2.805, 2.929], [1.619, -8.415, 2.929], [0.0, -5.61, 2.929], [-1.619, -2.805, 2.929], [0.0, -11.219, 2.929], [0.0, 0.0, 2.929], [-1.615, -8.419, 4.909], [-3.241, -5.612, 4.912], [-4.857, -2.801, 4.904], [1.616, -8.419, 4.917], [0.004, -5.614, 4.918], [-1.626, -2.801, 4.906], [-0.004, -11.226, 4.902], [0.004, -0.011, 4.914], [-3.235, -9.358, 5.513], [1.624, -6.551, 5.533], [-0.002, -3.729, 5.505], [-0.004, -9.368, 5.526], [-1.622, -6.55, 5.514], [-3.243, -3.736, 5.521], [-4.85, -0.938, 5.547], [-1.628, -0.932, 5.531], [-3.219, -5.586, 8.112], [-0.008, -3.724, 7.481], [-3.227, -9.358, 7.495], [-0.01, -9.394, 7.51], [-1.641, -0.923, 7.508], [-4.836, -0.95, 7.529], [-1.626, -6.556, 7.505], [-3.236, -11.243, 8.099], [-3.247, -3.739, 7.5], [1.634, -6.56, 7.537], [-0.001, -11.239, 8.228], [-0.01, -5.587, 8.054], [-1.628, -2.793, 8.124], [-4.868, -2.82, 8.155], [-1.606, -8.432, 8.118], [1.61, -8.468, 8.081], [-1.595, -8.409, 10.107], [-3.23, -11.217, 10.06], [-1.598, -6.551, 10.679], [-1.637, -2.797, 10.081], [0.014, -5.62, 10.045], [-4.889, -2.862, 10.133], [1.599, -8.464, 10.083], [1.626, -6.578, 10.41], [-3.233, -3.691, 10.848], [-0.008, -11.244, 10.242], [-4.891, -0.987, 10.807], [-1.592, -0.962, 10.862], [-3.225, -9.369, 10.672], [-0.012, -9.377, 10.905], [-3.231, -5.586, 10.148], [-0.042, -3.74, 10.818], [-1.274, -4.902, 13.092], [-3.209, -9.055, 13.434], [-0.005, -1.021, 13.187], [0.097, -8.208, 13.492], [-3.35, -2.572, 13.525], [1.413, -4.892, 14.731], [-0.319, -10.883, 15.176], [1.74, -8.929, 15.734], [-0.76, -2.972, 15.101], [-1.734, -8.536, 15.723], [-2.218, -5.79, 16.19], [-0.811, -0.482, 16.501], [-4.76, -2.481, 17.423], [0.143, -7.588, 17.62], [0.153, -4.738, 17.243], [-1.577, -10.822, 17.636], [-1.735, -3.007, 18.463], [-3.126, -8.465, 18.104], [-4.175, -5.355, 19.13], [-2.455, 0.365, 19.301], [-5.827, -3.247, 19.96], [-0.886, -8.724, 20.016], [-1.251, -6.04, 20.791], [-5.725, -0.356, 20.144]]}}], "notes_on_the_results": {"notes": ["at electron barriers under 0.37 eV the Fermi level is inside r²SCAN's own conduction band, whose electrons may hold the barrier up"]}, "run_times": ["structure search with the learned potential PET-MAD, 2 runs (179 to 198 atoms): 724 to 780 s each on 16 vCPUs (AMD EPYC).", "r²SCAN relaxation in our DFT code, 2 runs (179 to 198 atoms): 396 to 514 s each on 16 vCPUs (AMD EPYC, Intel Xeon).", "r²SCAN single point in our DFT code (198 atoms): 403 s on 60 vCPUs (Intel Xeon).", "r²SCAN single point in our DFT code (179 atoms): 178 s on 16 vCPUs (Intel Xeon)."]}